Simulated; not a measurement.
{"formula": "TaV5Mo2", "space_group": "I4/mmm", "property": "optical response and colour of a metal", "method": {"name": "r²SCAN", "program": "dft", "known_error": "In our tests on 21 metals, its reflectance near 633 nm missed the measured one by 4 percentage points in the median, but by 19 to 28 in copper, TiN and AuAl₂, and in an earlier test by 38 in VN."}, "notes": ["The spectrum is that of independent particles, without local fields or spin–orbit coupling. The free electrons' damping isn't calculated, but taken as 0.1 eV. The transitions between bands are smeared by 0.1 eV, and their lifetimes, which would smooth peaks and dips, are left out.", "A reflectance is a flat surface's at normal incidence, and the colour is that of its mirror reflection in daylight. They and ε are means over polarisations. The film is free-standing and has that mean ε, and the sunlight is AM1.5G. The sphere is far smaller than the wavelength, and a value for a range is a mean over photon energy. The dip is the lowest clear local minimum from 390 to 750 nm, and its place is only rough.", "These are the figures of the magnetic order that is given, and can change much with that order. The plasma energy and colour can be far off if the moments are false.", "The lowest plasmon is taken as the first energy at which ε₁ rises through zero with an ε₂ under 2, or under 5 if that zero is sharp. The strongest peak of energy loss can lie far higher. Over 8 eV ε₁ often grazes zero, so the plasmon can be many eV wide, and another zero could have counted. Its energy hasn't been tested against measurement.", "The remaining notes are on the crystal's structure and ground state.", "r²SCAN can give a metal moments that are too large, or that the real one lacks, and can choose the wrong order."], "caution": "The crystal's structure or ground state is in some doubt; see the notes after the results.", "values": {"unscreened_plasma_energy_of_free_electrons_eV": 6.76, "polarisation_of_plasmon_and_onset": "none, as they are those of the mean ε", "lowest_plasmon_eV": 10.96, "interband_onset_eV": null, "reflectance_percent": {"450 nm": 53, "550 nm": 58, "633 nm": 58, "650 nm": 58}, "permittivity_at_633_nm": {"ε1": -0.61, "ε2": 25}, "dip_in_reflectance": {"wavelength_nm": 440, "reflectance_percent": 53}, "interband_ε2": {"0.5 eV": 78, "0.75 eV": 43, "1 eV": 30, "1.25 eV": 25, "1.5 eV": 24, "2 eV": 25, "3 eV": 22, "5 eV": 15}, "plasmonic_quality_−ε1/ε2_at_633_nm": 0.02, "colour_CIELAB": {"L*": 80, "a*": -1, "b*": 3, "C*": 3}, "sunlight_absorbed_by_an_opaque_piece_percent": 34, "daylight_through_a_10_nm_film_percent": 17, "width_of_hyperbolic_range_eV": 0.0, "absorption_of_a_small_sphere_in_water_um2_per_um3": {"400 to 700 nm": 11, "700 to 1350 nm": 4.6}, "mean_interband_ε2_from_800_to_2500_nm": 36}, "structure": {"cell": {"a": 6.149, "c": 6.137}, "sites": [["Ta", "2a", 0, 0, 0], ["V", "2b", 0, 0, 0.5], ["V", "8f", 0.25, 0.25, 0.25], ["Mo", "4c", 0, 0.5, 0]], "relaxed_in": "r²SCAN", "starting_structure": "a calculated one from the Alexandria database"}, "ground_state": {"method": "r²SCAN", "program": "dft", "energy_above_hull_meV_per_atom": 87, "magnetic_order": "ferromagnetic", "kind_of_order_is_decided_in_this_method": false}, "notes_on_the_results": {"notes": ["The free electrons' plasma energy is 6.76 eV (6.7 across c and 6.8 along c). The mean ε₁ first rises through zero at 2.67 eV, but with an ε₂ of 21 that is too damped to count as a plasmon. The lowest zero that is sharp, or has little loss, is the plasmon at 10.96 eV.", "The mean ε₂ of the transitions between bands is already over 1 at 0.3 eV, the lowest energy that is looked at, so no onset is given. A clear window, in which it stays under 1 just above the plasmon, is looked for only where the plasmon lies under 5 eV.", "The absorption of a small sphere of it in water has no strong, clear peak between 0.5 and 5 eV, but rises to 29 μm² per μm³ by 5 eV. The sphere's plasmon needs ε₁ near −3.5 and a small ε₂.", "From 2.04 eV to 2.13 eV, ε₁ is negative for one polarisation and positive for another. But to count as hyperbolic it has to be larger in size than ε₂ in both, and no such range is 0.05 eV wide. Within that stretch it comes nearest at 2.08 eV, where ε is −0.52 + 25i across c and 0.14 + 25i along c.", "The remaining notes are on the crystal's structure and ground state.", "The magnetic order is undecided, since the lowest states are too close to rank with confidence."]}, "run_times": {"this_property": ["r²SCAN single point with independent-particle optics (8 atoms, 768 k-points, 384-point k-mesh for the optics, 133 bands, k·p interpolation between the k-points, spin-polarised): 2.3 min on 4 vCPUs (Intel Xeon)."]}}